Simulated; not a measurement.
{"formula": "NaCrS2", "space_group": "R-3m", "property": "Bader charges", "method": {"name": "r²SCAN, with Bader's analysis of the density", "program": "our DFT code", "known_error": "In our tests on over 100 crystals, our DFT code's and VASP's mean charges of an element differed by 0.01 e in the median, and by about 0.3 e at most, in perchlorates, where our DFT code's match a calculation with all the electrons."}, "notes": ["A Bader charge is not an oxidation state: in a salt it's usually smaller, and in an alloy it also counts how the atoms share the space.", "Our own script averages the atoms' charges, and gives any maximum of the density on a bond between two like atoms of a non-metal or metalloid to those atoms.", "The remaining notes are on the crystal's structure and ground state.", "r²SCAN can choose the wrong magnetic order, or give one to a crystal that really has none."], "caution": "The crystal's structure or ground state is in some doubt; see the notes after the results.", "structure": {"cell": {"a": 3.578, "c": 19.336}, "sites": [["Na", "3a", 0, 0, 0], ["Cr", "3b", 0, 0, 0.5], ["S", "6c", 0, 0, 0.2336]], "relaxed_in": "r²SCAN", "starting_structure": "a measured one from the Crystallography Open Database"}, "values": {"mean_charges_e": {"Na": 0.86, "Cr": 1.43, "S": -1.14}, "mean_basin_volumes_Å3": {"Na": 8.9, "Cr": 9.8, "S": 26.4}}, "ground_state": {"method": "r²SCAN", "program": "our DFT code", "energy_above_hull_meV_per_atom": 0, "magnetic_order": "ferromagnetic", "kind_of_order_is_decided_in_this_method": false}, "notes_on_the_results": {"notes": ["The remaining notes are on the crystal's structure and ground state.", "The magnetic order is undecided, since the lowest states are too close to rank with confidence.", "The gap depends on the order: in r²SCAN and on the same k-points, another state, with opposed spins and no net moment, has a gap that is 0.19 eV wider.", "Without a U, the gap in r²SCAN of a compound with moments on an open d shell can be several times too narrow."]}, "run_times": {"this_property": ["Our DFT code, r²SCAN single point with Bader charges (4 atoms, 578 k-points, spin-polarised): 16 s on 4 vCPUs (AMD EPYC)."]}}